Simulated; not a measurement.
{"material": "amorphous SiO₂/largely crystalline HfO₂ with an oxide layer of Po", "family": "dipole layers between amorphous silica and largely crystalline hafnia", "design": {"dopant": "Po", "codopant": null, "share": 50}, "added_cations_1e14_per_cm2": {"Po": 7.26}, "method": "Learned potentials made this structure. NEP89 quenched the two films, and PET-MAD relaxed them, and then, with every mass set to 25 u, melted the middle of the stack at 5000 K, held it at 3200 K for 4.5 ps, cooled it to 1400 K in 9 ps and then to 100 K, and relaxed it. r²SCAN at 500 eV (PAW, Γ point, dipole correction) then relaxed it for up to 12 steps, towards 0.12 eV/Å. Atoms tagged 0 stayed where the potentials put them, and those tagged 2 moved as one body. The undoped stacks' and crystalline oxides' values were calculated beforehand in the DFT code, with the same PAW files. A threshold shift is the vacuum step of a blank, which is the same stack with a layer of HfO₂, less this stack's.", "check_against_measurements": "This method missed its check: for six elements, differences between mean shifts were 0.32 V off, where 0.25 was allowed and predicting no change gives 0.44. That supports a large change's direction, and not its size. The other quantities are unchecked. No measured shift was compared for Po.", "limits": "There is no silicon channel, gate metal or fixed charge, and the layer was put at the interface by hand. The potentials have no explicit long-range electrostatics. PET-MAD's energies favour large dipoles more than r²SCAN's do, so it probably exaggerates differences between layers. The slab's free faces can set its gap. The melt's height is fixed by an assumed volume for each oxide, which the added thickness mostly repeats.", "note": "This is one small glass. Its step scatters from glass to glass by 0.6 to 1.2 V, depending on the layer, so only the mean of many is a prediction. A state's shares are as the DFT code divides it among the atoms, and another division would give other shares.", "zero_of_the_shifts": "The blank only adds HfO₂ to HfO₂, which should shift nothing, yet its vacuum step lies 0.26 ± 0.05 V from that of the stack with no layer, for an unknown cause. So the zero of these shifts is unsure by about that much, and those from the blank were mostly more negative than the measured ones.", "threshold_shift_of_all_cells_V": {"mean": -0.785, "standard_error": 0.059, "cells": 126, "mean_from_the_stack_with_no_layer": -0.517}, "r2SCAN": {"vacuum_step_hafnia_less_silica_eV": -1.218, "slab_gap_eV": 3.204, "highest_filled_state_shares": {"O": 0.87, "Si": 0.01, "Hf": 0.02, "Po": 0.1}, "lowest_empty_state_shares": {"O": 0.48, "Si": 0.01, "Hf": 0.03, "Po": 0.48}, "threshold_shift_V": 0.302, "largest_force_left_eV_per_angstrom": 0.103, "dopants": {"Po": {"effective_coordination_number": 4.09, "oxygen_bond_angstrom": 2.121, "share_of_its_oxygens_on_Si": 0.47, "share_of_its_oxygens_on_Hf": 0.57}}, "Si_O_Si_bridges": 40, "oxygens_on_one_Si": 16, "O_O_bonds": 0}, "structure_from_the_learned_potentials": {"cell_angstrom": [10.5, 10.5, 30.0], "elements": "O O O O O O O O O O Si O O Si O Si O Si Si Si O O Si O Si Si O O O O O O O O O Si Si Si Si O O O O Si Si Si Si O O O O O O Si O Si Si Si O Si Si O O O Si O O O O O O O O O Hf O O Hf O O O O Hf Hf O Hf Hf O O O O O O O Hf Hf Hf O O O Hf O O O O Hf O O O O O Hf Hf O O O O Hf O O O Hf Hf O O Hf Hf O O O Hf O Hf O O Hf Hf O Hf O Hf O O O O O Po O Po O O Po Po Po O O Po O O O O O Po O O O Po O", "tags": "111111010110011001101100110001111110100000001100101011010100010101000000212212122222111121121111122112211112221212222211212122112222211111212211111111111111111111111111", "positions_angstrom": [[0.751, 6.965, 12.891], [8.276, 8.118, 14.628], [8.232, 9.484, 9.832], [2.163, 0.466, 10.416], [10.108, 5.145, 11.24], [0.838, 1.936, 11.684], [4.453, 9.65, 6.953], [3.22, 2.566, 13.617], [8.537, 1.467, 6.504], [8.354, 7.026, 10.681], [4.848, 5.945, 12.603], [7.376, 3.233, 5.192], [0.946, 4.693, 7.193], [3.243, 3.586, 12.395], [5.929, 0.419, 10.943], [6.876, 3.673, 9.115], [5.668, 2.308, 6.716], [6.709, 0.915, 12.3], [1.952, 2.105, 10.427], [7.638, 4.477, 6.232], [7.693, 4.543, 10.229], [7.01, 2.114, 9.5], [7.037, 1.801, 5.977], [3.736, 7.984, 9.012], [9.225, 8.61, 15.855], [9.722, 10.018, 9.639], [4.227, 7.091, 6.605], [0.634, 2.072, 6.785], [2.06, 8.692, 7.087], [6.484, 2.532, 12.651], [4.644, 4.377, 12.474], [4.357, 6.515, 11.118], [2.517, 1.786, 17.44], [10.297, 10.085, 11.124], [6.178, 0.159, 13.628], [10.15, 5.696, 7.217], [7.555, 8.406, 10.805], [1.544, 3.213, 7.523], [5.978, 0.838, 9.364], [6.539, 0.26, 5.6], [0.088, 8.867, 8.919], [5.784, 6.479, 8.582], [7.687, 3.846, 7.73], [4.573, 2.698, 7.842], [3.466, 5.656, 15.419], [4.95, 7.248, 9.796], [0.469, 8.68, 7.337], [9.09, 5.178, 6.092], [6.018, 8.302, 10.344], [5.279, 3.87, 8.757], [2.233, 4.573, 15.376], [10.352, 9.984, 6.561], [3.273, 2.831, 10.964], [1.115, 0.258, 11.715], [9.738, 0.863, 8.692], [0.598, 5.42, 12.563], [5.798, 6.813, 6.975], [8.955, 5.636, 10.21], [4.536, 1.378, 8.798], [9.944, 0.983, 7.091], [3.575, 8.362, 7.423], [7.59, 9.008, 12.287], [6.461, 5.6, 6.146], [1.998, 4.646, 12.32], [6.073, 9.755, 6.816], [6.51, 2.682, 17.714], [9.519, 5.755, 8.71], [6.605, 8.215, 6.664], [3.15, 3.108, 7.182], [6.627, 10.364, 8.232], [1.504, 2.949, 9.11], [10.481, 7.232, 6.82], [4.664, 1.474, 22.991], [8.624, 2.834, 14.755], [1.162, 8.195, 24.381], [1.159, 9.449, 22.798], [9.838, 8.13, 20.397], [6.41, 5.611, 23.28], [6.467, 0.154, 21.185], [1.164, 6.724, 22.993], [6.41, 4.236, 24.751], [8.158, 9.451, 22.798], [9.911, 5.612, 23.281], [4.663, 2.944, 24.382], [8.299, 0.145, 19.247], [6.44, 8.584, 17.743], [2.703, 1.505, 19.411], [10.002, 0.101, 21.16], [8.161, 6.726, 22.99], [4.618, 0.839, 19.553], [6.556, 8.499, 19.842], [1.164, 4.198, 22.801], [4.692, 1.48, 15.764], [10.037, 2.001, 17.504], [3.126, 2.662, 15.572], [1.298, 4.349, 20.608], [0.846, 0.583, 16.66], [2.913, 1.796, 24.808], [2.911, 4.237, 24.759], [3.194, 3.304, 20.018], [7.979, 4.412, 20.704], [9.906, 1.797, 24.808], [2.913, 7.047, 24.808], [2.021, 9.767, 15.802], [8.458, 2.648, 19.935], [4.664, 9.55, 20.523], [5.871, 6.9, 16.899], [6.411, 9.487, 24.756], [8.162, 1.479, 22.982], [4.661, 6.726, 22.989], [2.758, 0.14, 21.075], [9.909, 0.361, 23.281], [4.719, 4.492, 20.638], [6.41, 7.045, 24.808], [9.911, 7.047, 24.807], [4.667, 9.45, 22.796], [4.658, 4.199, 22.8], [2.911, 0.361, 23.281], [1.053, 0.107, 18.91], [9.898, 5.1, 21.133], [1.16, 1.474, 22.998], [1.139, 9.178, 20.482], [4.663, 8.195, 24.38], [6.295, 9.441, 15.859], [2.912, 9.488, 24.75], [8.161, 2.945, 24.377], [6.634, 1.509, 19.428], [6.142, 3.103, 20.608], [8.161, 4.203, 22.795], [6.416, 1.794, 24.805], [8.16, 8.196, 24.382], [9.91, 4.239, 24.752], [6.414, 0.359, 23.28], [6.392, 5.588, 21.231], [1.57, 9.991, 13.039], [8.247, 9.299, 20.71], [9.901, 1.407, 19.388], [1.337, 8.039, 18.642], [1.161, 2.947, 24.385], [0.11, 7.766, 15.583], [2.912, 5.609, 23.285], [9.906, 9.488, 24.753], [3.039, 8.212, 20.558], [5.101, 5.079, 18.75], [8.476, 8.178, 17.281], [9.228, 5.36, 16.635], [6.376, 4.903, 17.205], [0.905, 2.431, 20.247], [6.586, 1.062, 16.008], [6.311, 0.177, 17.838], [3.025, 6.941, 16.318], [6.425, 8.479, 13.908], [8.487, 3.05, 12.692], [9.816, 6.419, 18.306], [1.167, 1.987, 15.251], [8.377, 1.048, 12.248], [10.314, 3.759, 15.664], [9.628, 10.162, 16.003], [0.913, 5.11, 18.797], [2.916, 5.488, 21.176], [10.247, 4.564, 13.708], [8.039, 5.52, 18.995], [1.744, 8.316, 14.396], [4.391, 8.776, 18.465], [3.889, 6.336, 13.954], [4.566, 4.528, 15.97], [3.129, 7.15, 18.561], [6.336, 6.424, 12.927]]}, "structure_after_r2SCAN": {"cell_angstrom": [10.5, 10.5, 30.0], "elements": "O O O O O O O O O O Si O O Si O Si O Si Si Si O O Si O Si Si O O O O O O O O O Si Si Si Si O O O O Si Si Si Si O O O O O O Si O Si Si Si O Si Si O O O Si O O O O O O O O O Hf O O Hf O O O O Hf Hf O Hf Hf O O O O O O O Hf Hf Hf O O O Hf O O O O Hf O O O O O Hf Hf O O O O Hf O O O Hf Hf O O Hf Hf O O O Hf O Hf O O Hf Hf O Hf O Hf O O O O O Po O Po O O Po Po Po O O Po O O O O O Po O O O Po O", "tags": "111111010110011001101100110001111110100000001100101011010100010101000000212212122222111121121111122112211112221212222211212122112222211111212211111111111111111111111111", "positions_angstrom": [[0.705, 7.104, 12.967], [8.137, 8.336, 14.635], [8.236, 9.503, 9.814], [2.196, 0.563, 10.539], [10.074, 5.27, 11.23], [0.751, 2.057, 11.649], [4.453, 9.65, 6.953], [3.001, 2.685, 13.551], [8.537, 1.467, 6.504], [8.26, 7.046, 10.656], [4.76, 6.078, 12.655], [7.376, 3.233, 5.192], [0.946, 4.693, 7.193], [3.15, 3.75, 12.386], [5.923, 0.45, 10.943], [6.876, 3.673, 9.115], [5.668, 2.308, 6.716], [6.705, 1.064, 12.246], [1.944, 2.19, 10.461], [7.638, 4.477, 6.232], [7.697, 4.55, 10.227], [7.019, 2.113, 9.491], [7.037, 1.801, 5.977], [3.736, 7.984, 9.012], [9.037, 8.892, 15.862], [9.727, 10.025, 9.634], [4.227, 7.091, 6.605], [0.634, 2.072, 6.785], [2.06, 8.692, 7.087], [6.518, 2.707, 12.476], [4.557, 4.499, 12.632], [4.365, 6.543, 11.116], [2.322, 2.137, 17.329], [10.302, 10.133, 11.115], [6.151, 0.356, 13.58], [10.15, 5.696, 7.217], [7.521, 8.458, 10.789], [1.544, 3.213, 7.523], [5.978, 0.838, 9.364], [6.539, 0.26, 5.6], [0.088, 8.867, 8.919], [5.784, 6.479, 8.582], [7.687, 3.846, 7.73], [4.573, 2.698, 7.842], [3.261, 5.89, 15.359], [4.953, 7.261, 9.786], [0.469, 8.68, 7.337], [9.09, 5.178, 6.092], [5.986, 8.356, 10.324], [5.279, 3.87, 8.757], [2.021, 4.823, 15.279], [10.352, 9.984, 6.561], [3.237, 2.998, 10.958], [1.053, 0.386, 11.751], [9.738, 0.863, 8.692], [0.534, 5.582, 12.565], [5.798, 6.813, 6.975], [8.918, 5.684, 10.189], [4.536, 1.378, 8.798], [9.944, 0.983, 7.091], [3.575, 8.362, 7.423], [7.561, 9.066, 12.262], [6.461, 5.6, 6.146], [1.943, 4.836, 12.27], [6.073, 9.755, 6.816], [6.332, 3.005, 17.556], [9.519, 5.755, 8.71], [6.605, 8.215, 6.664], [3.15, 3.108, 7.182], [6.627, 10.364, 8.232], [1.504, 2.949, 9.11], [10.481, 7.232, 6.82], [4.428, 1.923, 22.825], [8.478, 3.026, 14.67], [0.925, 8.644, 24.215], [0.923, 9.898, 22.632], [9.597, 8.543, 20.322], [6.174, 6.06, 23.115], [6.229, 0.557, 21.017], [0.928, 7.173, 22.827], [6.174, 4.685, 24.585], [7.921, 9.9, 22.632], [9.675, 6.061, 23.115], [4.427, 3.392, 24.217], [8.086, 0.539, 19.097], [6.137, 8.87, 17.634], [2.472, 1.904, 19.307], [9.773, 0.535, 21.007], [7.924, 7.176, 22.825], [4.378, 1.218, 19.397], [6.328, 8.86, 19.739], [0.928, 4.647, 22.635], [4.539, 1.752, 15.645], [9.831, 2.359, 17.352], [2.967, 2.928, 15.492], [1.084, 4.755, 20.46], [0.661, 0.86, 16.584], [2.677, 2.245, 24.642], [2.674, 4.686, 24.593], [2.965, 3.69, 19.933], [7.735, 4.797, 20.551], [9.67, 2.246, 24.642], [2.677, 7.496, 24.643], [1.888, 10.011, 15.874], [8.223, 3.041, 19.773], [4.429, 9.95, 20.384], [5.748, 7.185, 16.703], [6.174, 9.936, 24.59], [7.925, 1.928, 22.816], [4.425, 7.175, 22.823], [2.524, 0.56, 20.933], [9.672, 0.81, 23.116], [4.501, 4.892, 20.482], [6.174, 7.494, 24.642], [9.675, 7.496, 24.641], [4.431, 9.899, 22.63], [4.422, 4.648, 22.634], [2.674, 0.81, 23.115], [0.824, 0.492, 18.785], [9.662, 5.534, 20.912], [0.924, 1.923, 22.832], [0.871, 9.584, 20.388], [4.426, 8.644, 24.215], [6.077, 9.69, 15.764], [2.675, 9.937, 24.584], [7.925, 3.394, 24.211], [6.407, 1.884, 19.262], [5.912, 3.5, 20.44], [7.925, 4.652, 22.629], [6.18, 2.243, 24.64], [7.924, 8.645, 24.216], [9.673, 4.688, 24.586], [6.177, 0.808, 23.114], [6.16, 6.0, 21.058], [1.435, 10.191, 13.136], [7.999, 9.703, 20.564], [9.664, 1.803, 19.265], [1.05, 8.405, 18.555], [0.925, 3.396, 24.219], [-0.065, 8.037, 15.694], [2.676, 6.058, 23.12], [9.67, 9.937, 24.587], [2.772, 8.627, 20.456], [4.854, 5.425, 18.568], [8.272, 8.5, 17.282], [9.126, 5.653, 16.552], [6.184, 5.191, 17.074], [0.666, 2.852, 20.084], [6.405, 1.282, 15.884], [6.093, 0.468, 17.736], [2.805, 7.153, 16.275], [6.335, 8.648, 13.845], [8.534, 3.128, 12.614], [9.58, 6.741, 18.204], [0.972, 2.251, 15.172], [8.382, 1.129, 12.236], [10.153, 3.966, 15.637], [9.438, 10.451, 15.916], [0.808, 5.544, 18.649], [2.694, 5.94, 20.975], [10.163, 4.697, 13.647], [7.759, 5.815, 18.795], [1.572, 8.542, 14.49], [4.153, 9.046, 18.37], [3.736, 6.582, 13.914], [4.36, 4.753, 15.87], [2.808, 7.473, 18.565], [6.228, 6.572, 13.041]]}, "run_times": ["melt and quench of 2 cells with the learned potential PET-MAD, 64 runs (168 atoms): 2,073 to 5,626 s each on 4 vCPUs (AMD EPYC, Intel Xeon).", "r²SCAN relaxation, 128 runs (168 atoms): 518 to 2,267 s each on 16 vCPUs (AMD EPYC, Intel Xeon).", "HSE06 single point, 4 runs (168 atoms): 678 to 897 s each on 16 vCPUs (AMD EPYC)."]}